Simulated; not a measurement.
{"formula": "Zr5Au3", "space_group": "P4/mmm", "property": "Mössbauer parameters", "of": {"nucleus": "197Au"}, "method": {"name": "r²SCAN", "program": "dft", "known_error": "Those of linear gold(I) were 11 to 38% too small, and those of square-planar gold(III) up to 1.9 mm/s off, most of all where the measured one is near zero. These runs use the DFT code's usual PAW data, as the ground state did."}, "notes": ["The hyperfine field rests on the calculated magnetic order, leaves out its orbital and dipolar parts, which can be as large, and isn't given as a value. It has hardly been tested at this nucleus, and may be several times off.", "Spin–orbit coupling is left out, which can move the gradients at and beside Au. In our tests it moved some heavy elements' by next to nothing, and Bi's in Bi₂Se₃ by over half.", "The gradients are those of the magnetic state, whose order, uneven filling of the orbitals or slight distortion can give a site a gradient or an asymmetry that the structure's symmetry forbids.", "The line was fitted to shifts from −1.47 to +2.45 mm/s, so one outside that range may be further off.", "The remaining notes are on the crystal's structure and ground state.", "r²SCAN can give a metal moments that are too large, or that the real one lacks, and can choose the wrong order."], "caution": "The crystal's structure or ground state is in some doubt; see the notes after the results.", "structure": {"cell": {"a": 3.314, "c": 15.17}, "sites": [["Zr", "1a", 0, 0, 0], ["Zr", "2g", 0, 0, 0.241], ["Zr", "2h", 0.5, 0.5, 0.3778], ["Au", "1b", 0, 0, 0.5], ["Au", "2h", 0.5, 0.5, 0.1263]], "relaxed_in": "r²SCAN", "starting_structure": "a calculated one from the Alexandria database"}, "values": {"sites": {"Au1": {"isomer_shift_mm_per_s": null, "quadrupole_splitting_mm_per_s": -2.36, "Vzz_1e21_V_per_m2": -22.2, "asymmetry": 0.01, "Vzz_axis": "along c", "contact_hyperfine_field_T": null}, "Au2": {"isomer_shift_mm_per_s": null, "quadrupole_splitting_mm_per_s": -1.76, "Vzz_1e21_V_per_m2": -16.6, "asymmetry": 0.03, "Vzz_axis": "along c", "contact_hyperfine_field_T": null}}}, "ground_state": {"method": "r²SCAN", "program": "dft", "energy_above_hull_meV_per_atom": 24, "magnetic_order": "antiferromagnetic", "kind_of_order_is_decided_in_this_method": false}, "notes_on_the_results": {"notes": ["The parameters are for atoms at rest. Velocities are for the γ ray of 77.3 keV. The splitting has the sign of eQVzz, for the ground level's tabulated quadrupole moment Q of +547 mb (Stone, IAEA, INDC(NDS)-0833, 2021). A site's number counts its element's sites in the structure's order.", "At Au1 the isomer shift comes out as +5.67 mm/s.", "At Au1 the calculation gives a contact hyperfine field of size 0.1 T.", "At Au2 the isomer shift comes out as +5.59 mm/s.", "At Au2 the calculation gives a contact hyperfine field of size 15.8 T.", "By Löwdin's projections in the DFT code, Au1's d orbitals hold 9.57 electrons, and dxy + dx²−y² − (dxz + dyz)/2 − dz² is −0.01, with z along the axis of Vzz; Au2's d orbitals hold 9.55 electrons, and dxy + dx²−y² − (dxz + dyz)/2 − dz² is +0.01, with z along the axis of Vzz. These counts move charge from anions to cations, so they compare only between sites with like neighbours, and to about 0.03 electron. A positive imbalance makes Vzz more positive, but uneven p orbitals, which aren't counted, often outweigh it.", "The isomer shift is against a source in Pt, from the density at the nucleus by a straight line that is fitted to the measured shifts of 12 sites. It misses those by nearly a fifth of their range, so the shift isn't given as a value.", "The remaining notes are on the crystal's structure and ground state.", "The magnetic order is undecided, since the lowest states are too close to rank with confidence.", "In its magnetic order, a distortion shifts atoms by up to 0.06 Å, which is averaged out in the structure that is given.", "We don't give the band gap with spin–orbit coupling, which is in doubt."]}, "run_times": {"this_property": ["r²SCAN single point with electric field gradients (32 atoms, 162 k-points, spin-polarised): 3.2 min on 16 vCPUs (Intel Xeon).", "r²SCAN single point with electric field gradients on a coarser k-mesh as a check (32 atoms, 84 k-points, spin-polarised): 80 s on 16 vCPUs (Intel Xeon).", "r²SCAN single point (32 atoms, 128 k-points, spin-polarised): 3.1 min on 16 vCPUs (AMD EPYC).", "Together these used 2.0 vCPU-hours."]}}